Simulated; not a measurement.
{"formula": "Ba2Zn4AlSi3", "space_group": "P-4m2", "property": "orbital make-up of the electronic states", "method": {"name": "r²SCAN, with Löwdin's projections of the states", "program": "our DFT code", "known_error": "In our tests on 61 crystals, our DFT code and VASP agreed within 0.05 eV on a centre and 1 point on a share nine times in ten, but another choice of orbitals often changes a share by 10 to 60% of itself, and typically moves a centre by 0.1 eV, or by 0.3 for an early metal's d and 0.7 for a metal's p."}, "notes": ["Our DFT code projects the states on free atoms' orbitals, made orthogonal by Löwdin's method, and our own script averages over energy, so counts and shares are approximate.", "A shell's centre is the mean energy of the middle 80% of its filled states, over all its element's atoms, and its marks are the means around their 10% and 90% points. Its count includes its share of the bonds, so a formally empty shell has one too.", "In our tests against measurement (in arXiv:1505.05245 and arXiv:2007.11150), r²SCAN put the d states of Zn and Cd 1.6 to 3.2 eV too high.", "Energies are from the Fermi level, and states are counted down to −17 eV. A shell may have gaps between its marks, so its centre is a mean and needn't be a level. Weight in a distant band can pull a mark far out, and the centre too.", "Densities of states are of both spins, and are converged to about 5%, except beside narrow peaks and in dips. Those at the Fermi level are averaged over about 0.1 eV, so beside a steep edge they take in its tail.", "The rest of the states lies in shells that aren't named, such as most elements' outer s, or in no orbital, as between the atoms. Most metals' empty p shells aren't projected on, so their neighbours' counts and shares take in part of that weight.", "The empty d shell of Ba is projected on for the shares, and not for the counts.", "The d shell of Ba is wide enough to take in part of the neighbours' states, so its weight at the Fermi level can be too high.", "These states are calculated without spin–orbit coupling, which would split Ba 5p."], "values": {"filled_shells": {"Ba 5p": {"electrons_per_atom": 6.0, "centre_eV": -13.28, "lower_mark_eV": -13.5, "upper_mark_eV": -11.8}, "Zn 3d": {"electrons_per_atom": 10.0, "centre_eV": -7.5, "lower_mark_eV": -7.8, "upper_mark_eV": -7.2}, "Al 3p": {"electrons_per_atom": 2.7, "centre_eV": -2.86, "lower_mark_eV": -8.7, "upper_mark_eV": -0.5}, "Si 3p": {"electrons_per_atom": 3.9, "centre_eV": -2.52, "lower_mark_eV": -6.3, "upper_mark_eV": -0.7}}, "states_at_the_fermi_level_per_eV_per_atom": 0.23, "mean_states_per_eV_per_atom_in_ranges_from_the_fermi_level": {"−1.5 to 0 eV": 0.41, "−0.3 to 0 eV": 0.25, "0 to 0.3 eV": 0.26, "0 to 1.5 eV": 0.24}, "shares_at_the_fermi_level_percent": {"Si 3p": 39, "Ba 5d": 23, "Al 3p": 15, "Zn 3d": 2, "the rest": 21}, "states_at_the_fermi_level_per_eV_per_atom_of_its_element": {"Ba 5d": 0.27, "Zn 3d": 0.012, "Al 3p": 0.36, "Si 3p": 0.3}}, "structure": {"cell": {"a": 4.395, "c": 10.774}, "sites": [["Ba", "2g", 0, 0.5, 0.2417], ["Zn", "1a", 0, 0, 0], ["Zn", "1b", 0.5, 0.5, 0], ["Zn", "2g", 0, 0.5, 0.6348], ["Al", "1c", 0.5, 0.5, 0.5], ["Si", "1d", 0, 0, 0.5], ["Si", "2g", 0, 0.5, 0.8731]], "relaxed_in": "r²SCAN", "starting_structure": "a calculated one from the Alexandria database"}, "ground_state": {"method": "r²SCAN", "program": "our DFT code", "energy_above_hull_meV_per_atom": 43, "magnetic_order": "none"}, "notes_on_the_results": {"notes": ["Within 1.5 eV of the Fermi level the density of states, per eV and atom and averaged over about 0.1 eV, is highest (0.60) at −1.00 eV. Within 1.5 eV of the Fermi level it is lowest (0.069) at +0.50 eV."]}, "run_times": {"this_property": ["Our DFT code, r²SCAN single point with density of states, 2 runs (10 atoms, 256 k-points, 1,350-point k-mesh for the density of states): 26 to 33 s each on 16 vCPUs (AMD EPYC).", "Of these, the runs added for the analysis of the shells (methods run: r²SCAN) used 8.8 vCPU-minutes.", "Of these, the runs added for the analysis of the Fermi level (methods run: r²SCAN) used 6.9 vCPU-minutes.", "A calculation may also rest on runs that weren't added for it."]}}